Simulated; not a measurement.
{"formula": "Ba2ZnAsN", "space_group": "P2_1/m", "property": "relaxed structure and formation energy", "method": {"name": "r²SCAN+rVV10", "program": "dft", "known_error": "On compounds with a large volume per atom in our tests, it missed measured formation enthalpies by 0.06 eV per atom and volumes by 1.7% on average. Its competing phases and elements may have used any of our builds. Put on one zero, their energies agreed within 0.13 meV per atom in nine of ten, but about one magnetic run in fifty ended in another state."}, "notes": ["A learned potential took the relaxation's first steps, and DFT finished it. No distortion of lower symmetry was looked for, except any that an order of spins or orbitals brings, so the crystal may be unstable against one.", "The hull is built from a list of measured and predicted phases of these elements, in the same method. Most of those were relaxed by a learned potential and then loosely by DFT, which in a few left the potential's cell as it was.", "A label such as Ba1 counts that element's sites, in the structure's order.", "The formation energy is relative to bcc Ba, hcp Zn, grey As and N₂ molecules.", "Our list of phases has no other structure of this formula, so none was compared."], "caution": "Some of these results are doubtful; see the notes after them.", "values": {"formation_energy_eV_per_atom": -0.969, "energy_above_hull_meV_per_atom": 0, "cohesive_energy_eV_per_atom": 3.77, "band_gap_eV": 0.87, "gap_is_direct": false, "least_direct_gap_eV": 0.92, "density_g_per_cm3": 5.54, "volume_Å3_per_atom": 25.7, "magnetic_order": "none", "dimensions_of_bonding": 3, "is_polar": false, "nearest_neighbours_Å": {"Zn–N": 1.91, "Zn–As": 2.49, "Ba–N": 2.62}, "neighbours": {"Ba1": "2 N at 2.80 Å (96° apart), 3 Zn (2 at 3.32 and 1 at 3.53 Å) and 4 As (2 at 3.47, 1 at 3.57 and 1 at 3.67 Å) [BaN₂As₄ octahedron, angles 72 to 102°]", "Ba2": "3 N (1 at 2.62 and 2 at 2.88 Å), 3 Zn (2 at 3.38 and 1 at 3.51 Å) and 2 As at 3.54 Å [1 more As at 3.69 Å]", "Zn": "1 N at 1.91 Å and 2 As at 2.49 Å [ZnNAs₂ trigonal plane]", "As": "2 Zn at 2.49 Å (114° apart) and 7 Ba at 3.47 to 3.69 Å", "N": "1 Zn at 1.91 Å and 5 Ba (1 at 2.62, 2 at 2.80 and 2 at 2.88 Å)"}, "shortest_distances_of_other_pairs_Å": {"Ba–Ba": 3.85}, "lowest_mixture_of_other_formulas": [{"formula": "Ba3As2", "space_group": "I-42d", "share_of_atoms": 0.429, "formation_energy_eV_per_atom": -1.353, "structure_is_by_analogy": true}, {"formula": "BaN2", "space_group": "C2/c", "share_of_atoms": 0.3, "formation_energy_eV_per_atom": -0.758, "structure_is_from": "the Materials Project"}, {"formula": "BaZn13", "space_group": "Fm-3c", "share_of_atoms": 0.2, "formation_energy_eV_per_atom": -0.219, "structure_is_from": "the Materials Project"}, {"formula": "Ba2ZnAs2", "space_group": "Ibam", "share_of_atoms": 0.071, "formation_energy_eV_per_atom": -1.173, "structure_is_from": "the Materials Project"}], "energy_above_that_mixture_meV_per_atom": -35}, "structure": {"cell": {"a": 7.117, "b": 4.17, "c": 9.127, "beta": 108.38}, "sites": [["Ba", "2e", 0.1846, 0.25, 0.379], ["Ba", "2e", 0.2083, 0.25, 0.9636], ["Zn", "2e", 0.5405, 0.25, 0.7502], ["As", "2e", 0.6603, 0.25, 0.3015], ["N", "2e", 0.8237, 0.25, 0.8279]], "relaxed_in": "r²SCAN+rVV10", "before_relaxation": {"source": "a calculated one from the Alexandria database", "space_group": "P2_1/m", "cell": {"a": 7.222, "b": 4.234, "c": 9.298, "beta": 108.51}, "sites": [["Ba", "2e", 0.1884, 0.25, 0.3796], ["Ba", "2e", 0.208, 0.25, 0.9637], ["Zn", "2e", 0.54, 0.25, 0.7518], ["As", "2e", 0.6633, 0.25, 0.3013], ["N", "2e", 0.8236, 0.25, 0.8281]]}}, "notes_on_the_results": {"notes": ["Through its 4 As and 2 N, Ba1 shares edges with 10 Ba and 3 Zn, and corners with 8 Ba (Ba–N/As–Ba 126 to 174°) and 4 Zn. Through its 2 As and 3 N, Ba2 shares edges with 8 Ba and 1 Zn, and corners with 6 Ba (Ba–N/As–Ba 126 to 174°) and 5 Zn. Through its 2 As and 1 N, Zn shares edges with 4 Ba, and corners with 9 Ba and 2 Zn (Zn–As–Zn 114°).", "The relaxed crystal is itself among the listed phases, one from Alexandria.", "No moments survive from a start with parallel spins.", "The band gap is indirect, from a point near k = (0.26, 0, −0.04) to a point near k = (0.37, 0.46, −0.35). The least direct gap lies at Γ. Here k is in the reciprocal axes of the conventional cell.", "At its size, the gap in r²SCAN+rVV10 is typically 20 to 40% too narrow, by our tests, and can be under half the real one."]}, "run_times": {"relaxation_and_ground_state": ["The learned potential PET-MAD, first guess at the structure, which DFT may not use (10 atoms): 16 s on 4 vCPUs (Intel Xeon).", "r²SCAN+rVV10 single point, 2 runs (10 atoms): 15 s (144 k-points) and 19 s (36 k-points, spin-polarised) on 4 vCPUs (AMD EPYC).", "r²SCAN+rVV10 single point (10 atoms, 192 k-points): 9 s on 16 vCPUs (AMD EPYC).", "r²SCAN+rVV10 relaxation (10 atoms, 72 k-points, 5 steps): 11 s on 16 vCPUs (AMD EPYC).", "r²SCAN+rVV10 single point with band energies, 2 runs (10 atoms, 96 k-points): 7 s (bands at 36 k-points) and 20 s (bands at 154 k-points) on 16 vCPUs.", "Together these used 16 vCPU-minutes."]}}